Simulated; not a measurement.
{"formula": "Hf2Cr2C3", "space_group": "C2/m", "property": "surface energy and work function", "of": {"face": "(1 0 0)", "terminations": ["C, with Hf at 1.11 Å beneath it as cut", "Hf, with Cr at 0.45 Å beneath it as cut"]}, "method": {"name": "r²SCAN on a slab", "program": "dft", "known_error": "In our r²SCAN tests on four faces of Fe and Ni, work functions were 0.25 to 1.0 eV too low, and Fe's mean surface energy matched measurement; other magnets' are untested."}, "notes": ["The surface stress is rough: in our test on one face of a metal, it went from 0.8 to 1.9 N/m with the mesh and the thickness.", "The moments are sizes, for each element's outermost atoms, however deep those lie. Each is within a sphere whose radius is about 0.4 of its atom's shortest bond, so a change in that bond at the face changes the value by that alone.", "The cut breaks 24.4 Hf–Cr (3.10 Å), 12.2 Hf–C (2.29 Å), 12.2 Hf–Hf (3.34 to 3.51 Å) and 6.1 Cr–C (1.97 Å) bonds per nm², for the two new faces together.", "The slab's two sides differ, so its energy and stress are their means, and any pair of numbers is in the order of the terminations.", "The slab is bare and stoichiometric. A learned potential (PET-OMat) chose its cut and starting positions, from which r²SCAN relaxed it, with its middle held. A reconstruction may have been missed, and no other thickness was tried.", "The values leave out spin–orbit coupling.", "The remaining notes are on the crystal's structure and ground state.", "r²SCAN puts the magnetic metals Cr, Fe and Co too low in energy beside many of their compounds, so one that has been made can seem unstable, most of all where that element is among its competing phases.", "r²SCAN can give a metal moments that are too large, or that the real one lacks, and can choose the wrong order."], "caution": "Some of these results are doubtful; see the notes after them.", "values": {"mean_surface_energy_J_per_m2": 3.02, "work_function_eV": [5.07, 4.12], "mean_tensile_surface_stress_averaged_over_directions_N_per_m": -0.5, "outer_atoms_move_out_from_slab_middle_A": [{"C": -0.22}, {"Hf": -0.14}], "moment_within_spheres_of_topmost_atoms_μB": [{"Cr": 0.67}, {"Cr": 2.29}], "their_moment_within_spheres_in_the_crystal_μB": [{"Cr": 1.23}, {"Cr": 1.23}]}, "structure": {"cell": {"a": 10.68, "b": 3.148, "c": 5.21, "beta": 109.52}, "sites": [["Hf", "4i", 0.3898, 0, 0.1638], ["Cr", "4i", 0.1552, 0, 0.3366], ["C", "2a", 0, 0, 0], ["C", "4i", 0.2454, 0, 0.7357]], "relaxed_in": "r²SCAN", "starting_structure": "a calculated one, made by putting other elements into a structure from the Materials Project or the Crystallography Open Database and relaxing it with the learned potential PET-OMat", "slab": {"atoms": 42, "thickness_A": 15.1, "surface_cell": {"a": 3.15, "b": 10.42, "gamma": 90.0}}}, "ground_state": {"method": "r²SCAN", "program": "dft", "energy_above_hull_meV_per_atom": 56, "magnetic_order": "antiferromagnetic"}, "notes_on_the_results": {"notes": ["Those differ slightly, which adds to the error of any difference between the runs, and can by itself fail a check.", "The slab was started in the crystal's magnetic order, and no other was tried, but the spins of some Cr atoms near a face turned over.", "Another cut of this face gives 3.02 J/m²."]}, "run_times": {"this_property": ["The learned potential PET-OMat, first guess at the structure, which DFT may not use (14 atoms): 11 s on 4 vCPUs (Intel Xeon).", "The learned potential PET-OMat, screening and relaxations of candidate slabs, 4 runs: from 38 s (at most 106 atoms, 1 face) to 3.6 min (at most 96 atoms, 13 faces) on 16 vCPUs, summing to 6.7 min.", "r²SCAN relaxation in a fixed cell, 2 runs (spin-polarised, cell with vacuum): 7 s (28 atoms, 84 k-points, 5 steps) and 9 s (70 atoms, 24 k-points, 6 steps) on one H100 GPU.", "r²SCAN relaxation in a fixed cell (42 atoms, 48 k-points, spin-polarised, cell with vacuum, 7 steps): 2.8 min on 16 vCPUs (AMD EPYC).", "r²SCAN single point, 3 runs (spin-polarised): from 6 s (14 atoms, 1,260 k-points) to 10 s (70 atoms, 48 k-points, cell with vacuum) on one H100 GPU, summing to 24 s.", "r²SCAN single point, 5 runs (spin-polarised): from 82 s (14 atoms, 1,392 k-points) to 14 min (84 atoms, 54 k-points, cell with vacuum) on 16 vCPUs, summing to 27 min.", "r²SCAN relaxation in a fixed cell (84 atoms, 24 k-points, spin-polarised, cell with vacuum, 7 steps): 6.2 h on 16 vCPUs (AMD EPYC).", "Together these used 109 vCPU-hours and 40 s of an H100.", "These runs were for 4 cuts of its faces together."]}}